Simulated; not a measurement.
{"formula": "BaSrMnTe3", "space_group": "Pnma", "property": "Bader charges", "method": {"name": "r²SCAN+rVV10, with Bader's analysis of the density", "program": "our DFT code", "known_error": "In our tests on over 100 crystals, our DFT code's and VASP's mean charges of an element differed by 0.01 e in the median, and by about 0.3 e at most, in perchlorates, where our DFT code's match a calculation with all the electrons."}, "notes": ["A Bader charge is not an oxidation state: in a salt it's usually smaller, and in an alloy it also counts how the atoms share the space.", "Our own script averages the atoms' charges, and gives any maximum of the density on a bond between two like atoms of a non-metal or metalloid to those atoms.", "The values leave out spin–orbit coupling.", "The remaining notes are on the crystal's structure and ground state.", "Without a U, the gap in r²SCAN+rVV10 of a compound with moments on an open d shell can be several times too narrow.", "With spin–orbit coupling a gap in r²SCAN+rVV10 is usually too narrow, so it needn't be nearer the real one than the gap without.", "r²SCAN+rVV10 can choose the wrong magnetic order, or give one to a crystal that really has none."], "caution": "The crystal's structure or ground state is in some doubt; see the notes after the results.", "structure": {"cell": {"a": 9.677, "b": 4.698, "c": 18.251}, "sites": [["Ba", "4c", 0.0791, 0.25, 0.2078], ["Sr", "4c", 0.2573, 0.25, 0.9592], ["Mn", "4c", 0.1286, 0.25, 0.6338], ["Te", "4c", 0.0043, 0.25, 0.4015], ["Te", "4c", 0.1887, 0.25, 0.7791], ["Te", "4c", 0.3746, 0.25, 0.5632]], "relaxed_in": "r²SCAN+rVV10", "starting_structure": "a calculated one from the Open Quantum Materials Database"}, "values": {"mean_charges_e": {"Ba": 1.41, "Sr": 1.5, "Mn": 0.9, "Te": -1.27}, "mean_basin_volumes_Å3": {"Ba": 28.4, "Sr": 21.2, "Mn": 16.1, "Te": 47.2}}, "ground_state": {"method": "r²SCAN+rVV10", "program": "our DFT code", "energy_above_hull_meV_per_atom": 23, "magnetic_order": "antiferromagnetic"}, "notes_on_the_results": {"notes": ["The remaining notes are on the crystal's structure and ground state.", "The ground state's band edges weren't searched for again with spin–orbit coupling, so its gap with that may be too wide."]}, "run_times": {"this_property": ["Our DFT code, r²SCAN+rVV10 single point with Bader charges (48 atoms, 24 k-points, spin-polarised): 5.8 min on 16 vCPUs (Intel Xeon)."]}}